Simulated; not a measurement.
{"formula": "CdGa2SeS3", "space_group": "P1", "property": "spin–orbit splittings at the band edges", "method": {"name": "r²SCAN with spin–orbit coupling", "program": "dft", "known_error": "In our tests on 11 semiconductors with no atom heavier than tellurium, r²SCAN's split-off energies were typically 5% under the measured ones (in Carrier and Wei, arXiv:cond-mat/0403409), while its gaps are usually too narrow, and its spin splittings have had only one test against measurement (Sakano et al., arXiv:1205.3005)."}, "notes": ["The bands, and so the gap, were made self-consistent with spin–orbit coupling, with no atom moved.", "Coordinates of k are in the reciprocal axes of the conventional cell.", "The remaining notes are on the crystal's structure and ground state.", "The gap in r²SCAN is typically 20 to 30% too narrow, by our tests."], "structure": {"cell": {"a": 5.618, "b": 5.691, "c": 6.484, "alpha": 114.97, "beta": 115.03, "gamma": 90.74}, "sites": [["Cd", "1a", 0, 0, 0], ["Ga", "1a", 0.2384, 0.7434, 0.4906], ["Ga", "1a", 0.4916, 0.5056, 0.9968], ["Se", "1a", 0.5932, 0.1367, 0.7113], ["S", "1a", 0.1325, 0.6037, 0.7305], ["S", "1a", 0.3908, 0.4102, 0.2638], ["S", "1a", 0.8625, 0.8572, 0.2643]], "relaxed_in": "r²SCAN", "starting_structure": "a calculated one from the Open Quantum Materials Database"}, "values": {"r²SCAN_gap_without_the_coupling_eV": 2.47, "r²SCAN_gap_with_the_coupling_eV": 2.43, "valence_top_at": "near k = (0.01, 0.02, 0)", "conduction_bottom_at": "Γ", "valence_split_off_energy_eV": 0.16, "valence_spin_splitting_meV": 9, "valence_spin_splitting_coefficient_α_eV_Å": 0.17, "conduction_spin_splitting_meV": 0, "conduction_spin_splitting_coefficient_α_eV_Å": 0.09}, "ground_state": {"method": "r²SCAN", "program": "dft", "energy_above_hull_meV_per_atom": 3, "magnetic_order": "none"}, "notes_on_the_results": {"notes": ["Without the coupling, the valence edge at Γ has three levels within 96 meV. With it, the second pair of levels there lies 72 meV lower than the first, and the third 214 meV lower. That fits one threefold level which the crystal field has split, with a split-off energy of 164 meV, though the levels' orbitals weren't examined.", "Without the coupling, the conduction edge isn't a threefold level that lies clear of the other bands, so it gets no split-off energy.", "Spins at the valence edge: the band's two branches lie 8.8 meV apart. The edge lies 0.032 Å⁻¹ from Γ, where time reversal makes them meet, and 2.1 meV higher than the band there. Near Γ they part by 2αk, with a linear coefficient α of 0.17 eV Å roughly along [2 3 1], 0.05 roughly along [3 −2 −1], and next to nothing at right angles to both. The spins keep mostly to one axis, roughly along [2 −1 1]. Their component along it makes up 91% of their squared length, with each direction of k weighted by its splitting squared. Rashba's pattern makes up 68% of the spins' squared length, with the same weights.", "Spins at the conduction edge: the band's two branches lie within 1 meV of each other. Near Γ they part by 2αk, with a linear coefficient α of 0.09 eV Å roughly across [1 1 −3] and next to nothing along it. The spins circle round the point at right angles to k, in Rashba's pattern. Their component along any one axis makes up at most 58% of their squared length, with each direction of k weighted by its splitting squared. Rashba's pattern makes up 99% of the spins' squared length, with the same weights."]}, "run_times": {"this_property": ["r²SCAN+SOC single point with band energies (7 atoms, 4×4×4 k-mesh, with a search for the band edges over many further k-points): 32 s on 16 vCPUs (Intel Xeon)."]}}